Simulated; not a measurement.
{"formula": "Ca2Au4Ga3Sn", "space_group": "P-4m2", "property": "electric field gradients and quadrupole couplings", "method": {"name": "r²SCAN", "program": "dft", "known_error": "These runs use's own PAW data, which differ from the ground state's."}, "notes": ["The gradients are for atoms at rest. Vzz is the tensor's principal value of largest size. A coupling is the size of eQVzz/h, for the isotope's tabulated quadrupole moment Q (Stone, IAEA, INDC(NDS)-0833, 2021). A site's number counts its element's sites in the structure's order.", "Spin–orbit coupling is left out, which can move the gradients at and beside Au and Sn. In our tests it moved some heavy elements' by next to nothing, and Bi's in Bi₂Se₃ by over half."], "caution": "Some of these results are doubtful; see the notes after them.", "values": {"sites": {"Ca": {"Vzz_1e21_V_per_m2": 0.8, "asymmetry": 0.27, "isotope": "43Ca", "quadrupole_coupling_size_MHz": 0.792, "highest_NQR_line_MHz": 0.169}, "Au1": {"Vzz_1e21_V_per_m2": 5.78, "asymmetry": 0.0, "Vzz_axis": "along c", "isotope": "197Au", "quadrupole_coupling_size_MHz": 76.4, "highest_NQR_line_MHz": 38.2}, "Au2": {"Vzz_1e21_V_per_m2": 6.51, "asymmetry": 0.0, "Vzz_axis": "along c", "isotope": "197Au", "quadrupole_coupling_size_MHz": 86.2, "highest_NQR_line_MHz": 43.1}, "Au3": {"Vzz_1e21_V_per_m2": 6.87, "asymmetry": 0.99, "isotope": "197Au", "quadrupole_coupling_size_MHz": 90.9, "highest_NQR_line_MHz": 52.3}, "Ga1": {"Vzz_1e21_V_per_m2": -4.1, "asymmetry": 0.0, "isotope": "69Ga", "quadrupole_coupling_size_MHz": 17.0, "highest_NQR_line_MHz": 8.48}, "Ga2": {"Vzz_1e21_V_per_m2": -2.03, "asymmetry": 0.12, "isotope": "69Ga", "quadrupole_coupling_size_MHz": 8.4, "highest_NQR_line_MHz": 4.21}, "Sn": {"Vzz_1e21_V_per_m2": -9.45, "asymmetry": 0.0}}}, "structure": {"cell": {"a": 4.417, "c": 10.877}, "sites": [["Ca", "2g", 0, 0.5, 0.2387], ["Au", "1a", 0, 0, 0], ["Au", "1b", 0.5, 0.5, 0], ["Au", "2g", 0, 0.5, 0.6486], ["Ga", "1c", 0.5, 0.5, 0.5], ["Ga", "2g", 0, 0.5, 0.8771], ["Sn", "1d", 0, 0, 0.5]], "relaxed_in": "r²SCAN", "starting_structure": "a calculated one from the Alexandria database"}, "ground_state": {"method": "r²SCAN", "program": "dft", "energy_above_hull_meV_per_atom": 16, "magnetic_order": "none"}, "notes_on_the_results": {"notes": ["At Au1, a coarser mesh of k-points changes the gradient by 5%.", "At Au2, a coarser mesh of k-points changes the gradient by 7%.", "At Au3, a coarser mesh of k-points changes the gradient by 6%.", "By Löwdin's projections in the DFT code, Au1's d orbitals hold 9.61 electrons, and dxy + dx²−y² − (dxz + dyz)/2 − dz² is 0.00, with z along the axis of Vzz; Au2's d orbitals hold 9.61 electrons, and dxy + dx²−y² − (dxz + dyz)/2 − dz² is 0.00, with z along the axis of Vzz; Au3's d orbitals hold 9.60 electrons, and dxy + dx²−y² − (dxz + dyz)/2 − dz² is −0.01, with z along the axis of Vzz. These counts move charge from anions to cations, so they compare only between sites with like neighbours, and to about 0.03 electron. A positive imbalance makes Vzz more positive, but uneven p orbitals, which aren't counted, often outweigh it.", "The gradient at Au1, Au2 and Au3 is less sure than the known error says. Those of linear gold(I) were 11 to 38% too small, and those of square-planar gold(III) up to 1.9 mm/s off, most of all where the measured one is near zero.", "At Ca, Ga1, Ga2 and Sn, a coarser mesh of k-points may change the gradient by up to a quarter, or by 0.04 × 10²¹ V/m² where it is small.", "Where the asymmetry is near 1, Vzz's sign and axis say little."]}, "run_times": {"this_property": ["r²SCAN single point with electric field gradients (10 atoms, 1,960 k-points): 3.2 min on 4 vCPUs (Intel Xeon).", "r²SCAN single point with electric field gradients on a coarser k-mesh as a check (10 atoms, 800 k-points): 88 s on 4 vCPUs (Intel Xeon).", "r²SCAN single point (10 atoms, 384 k-points): 44 s on 4 vCPUs (AMD EPYC).", "Together these used 22 vCPU-minutes."]}}